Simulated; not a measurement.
{"material": "amorphous Hf₀.₉Zn₀.₁O₁.₃₈N₀.₃₅ on GaN", "family": "amorphous insulators on GaN and silicon carbide", "design": {"channel": "GaN", "host": "Hf", "guest": "Zn", "share": 0.1, "nitrogen": 0.2}, "what": "one cell of amorphous Hf₀.₉Zn₀.₁O₁.₃₈N₀.₃₅", "formula": "Hf36Zn4N14O55", "method": "Quenched from the melt with the learned potential PET-MAD, which also gave the vibrations, and relaxed with its cell in r²SCAN (our DFT code). The gap with vibrations is from one snapshot, so its difference from the gap at rest is noisy. A gap is at Γ. It passes over one filled level for every 20 anions, and up to as many empty ones that are spread over fewer than ten atoms. The optical permittivity is from r²SCAN in VASP.", "check_against_measurements": {"summary": "Barriers for holes were compared with 18 photoemission values from three groups, mostly of simple oxides on GaN. A change of insulator within one group's values was 0.63 eV off, against 1.03 eV for predicting no change, but among the metal oxides alone it was hardly better than predicting no change. Barriers for electrons failed the same check (1.6 eV off, no better than no change), and oxynitrides, the interface's own dipole and the other properties are unchecked.", "properties": {"barrier for holes": {"bar": "missed, with an error in a change of 0.63 eV, where 0.5 was allowed and predicting no change gives 1.03", "least_change_taken_as_resolved": "0.65 eV"}}, "failed": {"barrier for electrons": "an error in a change of 1.63 eV, against a bar of 0.50 and 1.60 for predicting no change"}}, "known_limit": "Against 12 measured cases on GaN and SiC, ten of this method's conduction edges were within about 0.8 eV, as often high as low. MgO's was about 3 eV too low, and that of an oxide of Al and Ti 1.5 eV too high. So a change in the barrier for electrons between insulators was no better than predicting none.", "caveats": ["By our own rule, a cell is partly crystallised if its cations' strongest Bragg peak is over half a perfect crystal's. Glassy ones have 0.15 to 0.4 of it, and some lie between.", "The hybrid's gaps of these glasses can miss those of real films by about 2 eV either way. Silica's is 9.9 eV against a measured 8.9 (Afanas'ev and Stesmans, 2000), and MgO's barriers on GaN are 2.3 eV for holes and 0.1 for electrons, against a measured 1.2 and 2.8 (Supardan and colleagues, 2019)."], "quench_ps": 13.8, "partly_crystallised": false, "density_g_cm3": 8.717, "optical_permittivity_zz": 4.51, "gap_ev": {"r2scan": 3.538, "hse06": 4.428, "dielectric_dependent_pbe0": 4.938, "dielectric_dependent_pbe0_with_vibrations": 4.611}, "cations": {"Hf": {"anions_around": 6.028, "median_bond_angstrom": 2.111}, "Zn": {"anions_around": 3.75, "median_bond_angstrom": 2.023}}, "largest_force_left_ev_angstrom": 0.047, "structure_from_learned_potential": {"lattice_angstrom": [[11.443, 0.0, 0.0], [0.0, 11.443, 0.0], [0.0, 0.0, 11.443]], "sites_fractional": [["Hf", 0.7086, 0.9494, 0.2986], ["O", 0.4315, 0.1886, 0.7589], ["O", 0.5624, 0.0421, 0.3504], ["Hf", 0.1039, 0.7467, 0.8789], ["Hf", 0.123, 0.4355, 0.3219], ["O", 0.6152, 0.8289, 0.1961], ["N", 0.4268, 0.6936, 0.1121], ["Hf", 0.4845, 0.0694, 0.194], ["Zn", 0.9677, 0.9583, 0.4147], ["O", 0.5251, 0.5649, 0.8858], ["O", 0.2311, 0.7207, 0.2457], ["O", 0.1645, 0.975, 0.157], ["N", 0.2167, 0.5836, 0.922], ["Hf", 0.3932, 0.6814, 0.9346], ["N", 0.8039, 0.0665, 0.4041], ["Hf", 0.6047, 0.655, 0.1704], ["O", 0.0489, 0.6043, 0.7635], ["Hf", 0.2035, 0.6984, 0.4273], ["O", 0.9609, 0.3788, 0.2832], ["O", 0.859, 0.6586, 0.532], ["N", 0.6162, 0.0287, 0.8588], ["O", 0.1715, 0.486, 0.1648], ["N", 0.2745, 0.5362, 0.3741], ["Hf", 0.5212, 0.5521, 0.7042], ["Hf", 0.7964, 0.0083, 0.827], ["O", 0.737, 0.8372, 0.7788], ["Hf", 0.6132, 0.9012, 0.0187], ["O", 0.5999, 0.5311, 0.5329], ["N", 0.1937, 0.2764, 0.3676], ["O", 0.2845, 0.3739, 0.8438], ["N", 0.3721, 0.928, 0.7193], ["Zn", 0.2922, 0.7915, 0.6559], ["Hf", 0.9384, 0.5006, 0.8761], ["Hf", 0.8819, 0.2671, 0.7341], ["Zn", 0.7688, 0.0863, 0.5635], ["Hf", 0.1456, 0.1376, 0.2049], ["Hf", 0.5934, 0.2063, 0.814], ["O", 0.9673, 0.6656, 0.9631], ["O", 0.4243, 0.9861, 0.0491], ["O", 0.626, 0.8337, 0.4291], ["O", 0.6799, 0.4893, 0.0941], ["Hf", 0.8697, 0.2184, 0.3331], ["O", 0.8855, 0.9887, 0.6711], ["O", 0.9294, 0.6163, 0.2112], ["Hf", 0.3356, 0.5654, 0.2034], ["Hf", 0.3854, 0.08, 0.6369], ["O", 0.683, 0.7228, 0.0201], ["O", 0.1369, 0.4132, 0.6449], ["O", 0.0843, 0.0106, 0.5482], ["Hf", 0.9455, 0.2554, 0.005], ["Hf", 0.562, 0.8796, 0.741], ["O", 0.1431, 0.8363, 0.7279], ["Hf", 0.4667, 0.9169, 0.4359], ["O", 0.503, 0.2459, 0.2358], ["N", 0.2474, 0.8244, 0.9649], ["Hf", 0.051, 0.9886, 0.7238], ["O", 0.3819, 0.4647, 0.65], ["O", 0.0335, 0.1109, 0.3407], ["O", 0.5815, 0.7192, 0.6484], ["O", 0.0653, 0.3521, 0.8759], ["Hf", 0.2402, 0.529, 0.7433], ["Hf", 0.0943, 0.182, 0.5046], ["O", 0.8516, 0.8477, 0.32], ["O", 0.9426, 0.2653, 0.4932], ["N", 0.5039, 0.5079, 0.2489], ["O", 0.3662, 0.6603, 0.748], ["O", 0.7866, 0.9196, 0.9872], ["Hf", 0.2003, 0.4194, 0.9977], ["Hf", 0.8211, 0.7559, 0.9147], ["N", 0.583, 0.298, 0.9689], ["O", 0.3635, 0.0722, 0.4579], ["O", 0.9391, 0.4364, 0.0515], ["O", 0.0429, 0.5613, 0.4245], ["O", 0.0404, 0.1864, 0.688], ["Hf", 0.5237, 0.3692, 0.1163], ["O", 0.7373, 0.3477, 0.3066], ["Hf", 0.1922, 0.2511, 0.761], ["Hf", 0.0146, 0.5394, 0.6016], ["O", 0.9241, 0.1309, 0.876], ["Hf", 0.6735, 0.4465, 0.9072], ["N", 0.8247, 0.3441, 0.887], ["Hf", 0.3384, 0.9561, 0.892], ["O", 0.5399, 0.9935, 0.59], ["O", 0.2522, 0.2051, 0.6015], ["N", 0.4884, 0.8286, 0.8955], ["O", 0.1208, 0.25, 0.0709], ["Hf", 0.8413, 0.474, 0.1955], ["O", 0.9036, 0.4402, 0.6908], ["O", 0.1843, 0.6346, 0.5941], ["Hf", 0.6085, 0.4464, 0.3764], ["O", 0.3969, 0.9212, 0.2691], ["O", 0.2055, 0.0808, 0.8197], ["O", 0.3179, 0.144, 0.2199], ["N", 0.7382, 0.1715, 0.7036], ["Zn", 0.3542, 0.4624, 0.492], ["O", 0.611, 0.4033, 0.7484], ["N", 0.7131, 0.6045, 0.3294], ["Hf", 0.6872, 0.682, 0.4998], ["O", 0.6492, 0.0373, 0.1423], ["O", 0.0573, 0.7964, 0.4095], ["Hf", 0.9198, 0.6951, 0.3612], ["O", 0.8931, 0.1916, 0.156], ["O", 0.9695, 0.8727, 0.8577], ["O", 0.3381, 0.7985, 0.4849], ["Hf", 0.3642, 0.2258, 0.373], ["O", 0.4701, 0.3441, 0.4462], ["O", 0.3627, 0.4229, 0.078], ["Hf", 0.2886, 0.8513, 0.1486], ["O", 0.7853, 0.5851, 0.8541]]}, "structure_after_r2scan": {"lattice_angstrom": [[11.245, 0.242, -0.216], [0.242, 11.274, 0.341], [-0.216, 0.341, 11.686]], "sites_fractional": [["Hf", 0.7043, 0.9463, 0.2927], ["O", 0.4193, 0.1961, 0.7706], ["O", 0.5525, 0.0436, 0.3455], ["Hf", 0.1067, 0.7456, 0.8814], ["Hf", 0.1174, 0.4485, 0.3188], ["O", 0.5985, 0.8346, 0.1933], ["N", 0.425, 0.6931, 0.112], ["Hf", 0.4669, 0.0687, 0.1894], ["Zn", 0.9743, 0.9557, 0.4421], ["O", 0.5288, 0.5667, 0.8779], ["O", 0.2264, 0.7242, 0.2425], ["O", 0.1525, 0.9661, 0.1394], ["N", 0.2239, 0.5857, 0.9171], ["Hf", 0.3975, 0.6782, 0.9362], ["N", 0.8119, 0.0453, 0.4071], ["Hf", 0.6063, 0.659, 0.1768], ["O", 0.0467, 0.6105, 0.7596], ["Hf", 0.2029, 0.7025, 0.4244], ["O", 0.9681, 0.3594, 0.2799], ["O", 0.8631, 0.6701, 0.5275], ["N", 0.6101, 0.032, 0.8563], ["O", 0.1828, 0.476, 0.1635], ["N", 0.2757, 0.542, 0.3752], ["Hf", 0.518, 0.5527, 0.6973], ["Hf", 0.7931, 0.0114, 0.8247], ["O", 0.7405, 0.8384, 0.7836], ["Hf", 0.6119, 0.9104, 0.0176], ["O", 0.6027, 0.5249, 0.5337], ["N", 0.2057, 0.3036, 0.4042], ["O", 0.2911, 0.3754, 0.8493], ["N", 0.3749, 0.9441, 0.7134], ["Zn", 0.2879, 0.8102, 0.6506], ["Hf", 0.9383, 0.5016, 0.8651], ["Hf", 0.8721, 0.2702, 0.7236], ["Zn", 0.7575, 0.082, 0.5618], ["Hf", 0.1211, 0.1205, 0.1917], ["Hf", 0.5864, 0.2179, 0.8225], ["O", 0.9741, 0.6538, 0.9618], ["O", 0.4145, 0.9918, 0.0442], ["O", 0.6238, 0.8263, 0.4201], ["O", 0.6778, 0.4949, 0.0943], ["Hf", 0.878, 0.2029, 0.3324], ["O", 0.8825, 0.9982, 0.6734], ["O", 0.9523, 0.5942, 0.2188], ["Hf", 0.3366, 0.5644, 0.2092], ["Hf", 0.414, 0.0937, 0.635], ["O", 0.6898, 0.7266, 0.0338], ["O", 0.1412, 0.4154, 0.653], ["O", 0.0878, 0.0132, 0.5635], ["Hf", 0.9542, 0.2532, 0.9942], ["Hf", 0.5635, 0.8686, 0.7411], ["O", 0.1462, 0.8423, 0.7363], ["Hf", 0.4622, 0.9185, 0.436], ["O", 0.4846, 0.2429, 0.2288], ["N", 0.2516, 0.8236, 0.961], ["Hf", 0.0499, 0.9995, 0.736], ["O", 0.3782, 0.4694, 0.644], ["O", 0.0527, 0.1161, 0.3523], ["O", 0.5879, 0.7174, 0.6444], ["O", 0.068, 0.3599, 0.8813], ["Hf", 0.2418, 0.5362, 0.7422], ["Hf", 0.098, 0.1866, 0.5134], ["O", 0.8399, 0.837, 0.2685], ["O", 0.9289, 0.2551, 0.4892], ["N", 0.5111, 0.505, 0.2584], ["O", 0.3672, 0.6677, 0.7439], ["O", 0.7865, 0.9231, 0.987], ["Hf", 0.2154, 0.4172, 0.9988], ["Hf", 0.8236, 0.7557, 0.926], ["N", 0.5924, 0.2978, 0.9796], ["O", 0.3608, 0.0732, 0.4661], ["O", 0.9177, 0.4266, 0.0478], ["O", 0.0403, 0.5601, 0.4276], ["O", 0.0419, 0.197, 0.6887], ["Hf", 0.54, 0.3693, 0.1241], ["O", 0.734, 0.3352, 0.2942], ["Hf", 0.2033, 0.2544, 0.7634], ["Hf", 0.011, 0.5534, 0.5996], ["O", 0.9255, 0.1305, 0.8679], ["Hf", 0.6768, 0.4489, 0.9139], ["N", 0.8277, 0.3446, 0.8727], ["Hf", 0.3368, 0.9589, 0.8865], ["O", 0.5578, 0.9842, 0.5862], ["O", 0.2557, 0.1965, 0.6145], ["N", 0.4917, 0.8291, 0.8967], ["O", 0.1315, 0.2486, 0.0627], ["Hf", 0.844, 0.4667, 0.1945], ["O", 0.8996, 0.4487, 0.6823], ["O", 0.1773, 0.6428, 0.5903], ["Hf", 0.6126, 0.4338, 0.3869], ["O", 0.3865, 0.9208, 0.2706], ["O", 0.1952, 0.0822, 0.8358], ["O", 0.2946, 0.1428, 0.2306], ["N", 0.7228, 0.1784, 0.6982], ["Zn", 0.3221, 0.4251, 0.4981], ["O", 0.6082, 0.4019, 0.7576], ["N", 0.7276, 0.598, 0.3328], ["Hf", 0.6885, 0.6747, 0.5002], ["O", 0.6397, 0.0435, 0.1414], ["O", 0.0431, 0.8, 0.4052], ["Hf", 0.9088, 0.6928, 0.3459], ["O", 0.93, 0.171, 0.1536], ["O", 0.9678, 0.8764, 0.8633], ["O", 0.3345, 0.8015, 0.4858], ["Hf", 0.3634, 0.2242, 0.3681], ["O", 0.4793, 0.3269, 0.4498], ["O", 0.3806, 0.4375, 0.0738], ["Hf", 0.2914, 0.8475, 0.1415], ["O", 0.7796, 0.5929, 0.8584]]}, "run_times": ["r²SCAN and HSE06 on the channel's crystal in our DFT code (4 atoms): 11 s on 16 vCPUs (Intel Xeon).", "melt, quench and vibrations of the glass with PET-MAD, 6 runs (109 atoms): 1,835 to 1,954 s each on 4 vCPUs (AMD EPYC).", "r²SCAN relaxation of the glass in our DFT code, 6 runs (109 atoms): 480 to 856 s each on 16 vCPUs (Intel Xeon).", "levels of the glass in our DFT code, once with HSE06 and twice with dielectric-dependent PBE0, 6 runs (109 atoms): 718 to 1,868 s each on 16 vCPUs (Intel Xeon).", "melt and quench of the insulator on the channel with PET-MAD, 10 runs (285 atoms): 658 to 2,030 s each on 16 vCPUs (AMD EPYC, Intel Xeon).", "r²SCAN relaxation of the stack in our DFT code, 10 runs (375 atoms): 601 to 1,968 s each on 16 vCPUs (Intel Xeon)."]}